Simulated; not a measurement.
{"formula": "SrPdO2", "space_group": "Cmcm", "property": "spin–orbit splittings at the band edges", "method": {"name": "r²SCAN with spin–orbit coupling", "program": "dft", "known_error": "In our tests on 11 semiconductors with no atom heavier than tellurium, r²SCAN's split-off energies were typically 5% under the measured ones (in Carrier and Wei, arXiv:cond-mat/0403409), while its gaps are usually too narrow, and its spin splittings have had only one test against measurement (Sakano et al., arXiv:1205.3005)."}, "notes": ["The bands, and so the gap, were made self-consistent with spin–orbit coupling, with no atom moved.", "The crystal has an inversion, which with time reversal keeps every level twofold, so no band's spins are split.", "Coordinates of k are in the reciprocal axes of the conventional cell."], "caution": "The crystal's structure or ground state is in some doubt; see the notes after the results.", "structure": {"cell": {"a": 5.69, "b": 8.402, "c": 5.293}, "sites": [["Sr", "4c", 0, 0.3491, 0.25], ["Pd", "4a", 0, 0, 0], ["O", "8g", 0.2378, 0.0911, 0.25]], "relaxed_in": "r²SCAN", "starting_structure": "a calculated one from the Alexandria database"}, "values": {"r²SCAN_gap_without_the_coupling_eV": 0.98, "r²SCAN_gap_with_the_coupling_eV": 0.99, "valence_top_at": "zone-boundary point k = (0, 1, 0)", "conduction_bottom_at": "near k = (0.5, 0.5, 0.35)", "valence_spin_splitting_meV": 0, "valence_spin_splitting_coefficient_α_eV_Å": 0, "conduction_spin_splitting_meV": 0, "conduction_spin_splitting_coefficient_α_eV_Å": 0}, "ground_state": {"method": "r²SCAN", "program": "dft", "energy_above_hull_meV_per_atom": 119, "magnetic_order": "none"}, "notes_on_the_results": {"notes": ["Without the coupling, neither edge is a threefold level that lies clear of the other bands, so no split-off energy is given.", "The remaining notes are on the crystal's structure and ground state.", "In our tests on compounds of Rh, Ir, Pd, Pt or Au with oxygen or a halogen, so narrow a gap in r²SCAN was typically 45 to 65% narrower than HSE06's, which may itself be too wide."]}, "run_times": {"this_property": ["r²SCAN+SOC single point with band energies (8 atoms, 72 k-points, with a search for the band edges over many further k-points): 5 s on 16 vCPUs (AMD EPYC)."]}}